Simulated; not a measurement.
{"formula": "MgInAlTe4", "space_group": "I-4", "property": "point defect", "of": {"defect": "Mg vacancy"}, "method": {"name": "DD-RSH-CAM supercell at one k-point, with the atoms held where r²SCAN+rVV10 left them after a search in PBEsol, and corrected for its size", "program": "VASP 6.6.1, with our DFT code for the band gap and the permittivities, and pydefect 0.10.1 for the correction"}, "notes": ["Charges from +4 to −2 were calculated, in a supercell of 56 atoms whose images lie 12.4 Å apart. There, at one mean-value k-point, away from Γ, VASP relaxed 32 defect structures with PBEsol, and then, with r²SCAN+rVV10, the best at each charge that the defect held. A relaxation stops, often at its first step in the second functional, once it is predicted to gain under 4 meV more in the first or 8 meV in the second, and that gain is counted. One that runs out of steps may have up to 50 meV left. The size correction (after Kumagai and Oba) uses a static permittivity of 9.2 to 10.1 by axis.", "Only the nearest neighbours are listed, so longer bonds may be left out.", "The remaining notes are on the crystal's structure and ground state.", "The gap in r²SCAN+rVV10 is typically 20 to 30% too narrow, by our tests.", "With spin–orbit coupling a gap in r²SCAN+rVV10 is usually too narrow, so it needn't be nearer the real one than the gap without."], "caution": "Some of these results are doubtful; see the notes after them.", "values": {"host_band_gap_eV": 2.51, "stable_charges": [3, 2, 1, 0, -1, -2], "further_charges_may_be_stable": true, "transition_levels": [{"charges": "+3/+2", "above_valence_band_eV": 0.06, "below_conduction_band_eV": 2.45}, {"charges": "+2/+1", "above_valence_band_eV": 0.17, "below_conduction_band_eV": 2.35}, {"charges": "+1/0", "above_valence_band_eV": 0.46, "below_conduction_band_eV": 2.06}, {"charges": "0/-1", "above_valence_band_eV": 0.77, "below_conduction_band_eV": 1.74}, {"charges": "-1/-2", "above_valence_band_eV": 1.15, "below_conduction_band_eV": 1.37}]}, "structure": {"cell": {"a": 6.198, "c": 12.212}, "sites": [["Mg", "2a", 0, 0, 0], ["In", "2c", 0, 0.5, 0.25], ["Al", "2b", 0, 0, 0.5], ["Te", "8g", 0.2144, 0.2608, 0.6303]], "relaxed_in": "r²SCAN+rVV10", "starting_structure": "a calculated one, made by putting other elements into a structure from the Materials Project or the Crystallography Open Database and relaxing it with the learned potential PET-OMat"}, "ground_state": {"method": "r²SCAN+rVV10", "program": "our DFT code", "energy_above_hull_meV_per_atom": 0, "magnetic_order": "none"}, "notes_on_the_results": {"notes": ["VASP then ran DD-RSH-CAM on eight of the defect's structures and on the perfect cell, with the atoms held. Those are the states that were stable in r²SCAN or might become so, and the hybrid hasn't tested any other charge. The valence-band top is the perfect cell's highest level, moved by r²SCAN's step from its k-point to the true top, and the gap of 2.5 eV is DD-RSH-CAM's by our DFT code. These values leave out spin–orbit coupling, which narrows the ground state's gap by 0.24 eV. DD-RSH-CAM's share of exact exchange falls from 100% at short range to 14% at long range, which is the inverse of the crystal's electronic permittivity, and is half way between at 0.4 Å.", "As the Fermi level rises through the gap, the defect's charge goes from +3 to +2, then +1, then 0, then −1, then −2. (+3/+2) lies 0.06 eV above the valence-band top and 2.45 eV below the conduction-band bottom. (+2/+1) lies 0.17 eV above the valence-band top and 2.35 eV below the conduction-band bottom. (+1/0) lies 0.46 eV above the valence-band top and 2.06 eV below the conduction-band bottom. (0/−1) lies 0.77 eV above the valence-band top and 1.74 eV below the conduction-band bottom. (−1/−2) lies 1.15 eV above the valence-band top and 1.37 eV below the conduction-band bottom.", "Counting from the valence-band top, the study from r²SCAN+rVV10's energies, in HSE06's gap of 2.2 eV, has (+1/0) at 0.38 eV; (0/−1) unsettled at 0.52 eV; (−1/−2) at 1.09 eV. That puts (+1/0) 1.80 eV and (−1/−2) 1.09 eV below HSE06's conduction-band bottom. That study's energy at a charge of −1 isn't plain r²SCAN's, whose self-interaction tends to spread a carrier. The trapped hole's energy is taken from its orbital, as calculated in the same structure without that carrier.", "At a charge of −2, its 4 nearest Te (at first 2.80 Å away) move about 0.25 Å inwards. At a charge of −1, with one unpaired electron and 79% of the atoms' spin on two Te, its 4 nearest Te (at first 2.80 Å away) move by 0.1 to 0.7 Å inwards. At a charge of 0, one Te atom nearby moves 1.3 Å towards the site, and then has 1 Al at 2.80 Å, 1 Te at 2.95 Å and 1 In at 2.96 Å. At a charge of +1, with one unpaired electron and 76% of the atoms' spin on two Te, one Te atom nearby moves 1.3 Å towards the site, and then has 1 Al at 2.78 Å, 1 Te at 2.94 Å and 1 In at 2.98 Å. At a charge of +2, one Te atom nearby moves 1.2 Å towards the site, and then has 1 Al at 2.75 Å, 1 Te at 2.96 Å and 1 In at 2.98 Å, while one other Te atom moves 1.2 Å towards the site, and 4 atoms have between them formed 2 Te–Te bonds of 2.95 Å.", "With self-interaction taken out, the study in r²SCAN traps a hole 1.09 eV from the valence-band top, at a charge of −1. Methods can differ by half an eV or more on such a carrier, even on one structure.", "At a charge of 0 or above, the vacancy's holes can bond the anions around it in many ways. So further starting structures brought those anions together, or moved one towards the empty site. The most promising new structures, if any, were also relaxed in r²SCAN+rVV10, and count where it finds them clearly lower. A still lower one isn't ruled out. That near the valence-band top, and at so high a charge, (+3/+2) and (+2/+1) may not lie in the gap at all, given the error of the correction for the cell's size.", "The study in r²SCAN has these doubts, which the hybrid hasn't tested. With the Fermi level at the valence-band top, In on Mg's site and a distant vacancy of In together cost 1.1 eV less, so there this vacancy may turn into such a pair.", "The charge +2 is stable by only 0.06 eV, which is within this method's error, so it may not be stable at all."], "on_the_method": {"known_error": "This sort of defect wasn't checked systematically, but donors' levels deeper than 0.1 eV were 0.4 eV from measured ones on average, and anion vacancies' 0.2 eV."}}, "run_times": {"this_property": ["Our DFT code, r²SCAN DFPT permittivity and Born charges with their ground state (7 atoms, 75 k-points, 7×7×7 k-mesh for the density and further k-points of its own for the field's response): 62 s on 16 vCPUs (AMD EPYC).", "Our DFT code, RPA@r²SCAN dielectric matrix at one q-point with its ground state (7 atoms, 4 k-points, 979 empty bands, 150 eV screening cutoff): 88 s on 16 vCPUs (Intel Xeon).", "Our DFT code, DD-RSH-CAM single point (7 atoms, 4×4×4 k-mesh): 2.0 min on 16 vCPUs (Intel Xeon).", "Our DFT code, DD-RSH-CAM's screened stand-in single point with band energies (7 atoms, 4×4×4 k-mesh, bands at 2 k-points): 83 s on 16 vCPUs (Intel Xeon).", "Our DFT code, r²SCAN single point, 2 runs (7 atoms): 9 s (36 k-points) and 17 s (200 k-points) on 4 vCPUs (AMD EPYC).", "Our DFT code, r²SCAN single point with band energies, 2 runs (7 atoms, 36 k-points): 12 s (bands at 27 k-points) and 20 s (bands at 62 k-points) on 4 vCPUs (AMD EPYC).", "Our DFT code, HSE06 single point with band energies (7 atoms, 4×4×4 k-mesh, bands at 2 k-points): 43 s on 16 vCPUs (AMD EPYC).", "Our DFT code, r²SCAN single point with band energies (7 atoms, 75 k-points, bands at 4 k-points): 11 s on 4 vCPUs (Intel Xeon 6975P-C).", "Our DFT code, r²SCAN DFPT Γ-point phonons, permittivity and Born charges with their ground state (7 atoms, 75 k-points, 7×7×7 k-mesh for the density and further k-points of its own for the field's response): 2.9 min on 4 vCPUs (AMD EPYC).", "pydefect, finite-size charge corrections, 46 runs: 2 to 3 s each on 4 vCPUs, summing to 2.0 min.", "Its runs, timed or not, include those on the perfect crystal, and the semilocal search for the defect's structures."]}}